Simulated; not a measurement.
{"formula": "NiGeO3", "space_group": "Pmma", "property": "altermagnetism and spin splitting", "method": {"name": "r²SCAN+U (U = 2.4 eV on Ni)", "program": "dft", "known_error": "Its classing of a given order agreed with a second analysis for all 137 antiferromagnets in our tests, so it is as sure as the calculated order and structure."}, "notes": ["The remaining notes are on the crystal's structure and ground state.", "In our tests on oxides of divalent Mn or Ni, the gap in r²SCAN with a U was mostly too narrow, by up to 1.8 eV.", "r²SCAN+U can choose the wrong magnetic order, or give one to a crystal that really has none."], "structure": {"cell": {"a": 7.803, "b": 3.007, "c": 4.713}, "sites": [["Ni", "2a", 0, 0, 0], ["Ge", "2f", 0.25, 0.5, 0.4693], ["O", "2e", 0.25, 0, 0.6889], ["O", "4j", 0.0751, 0.5, 0.2424]], "relaxed_in": "r²SCAN+U (U = 2.4 eV on Ni)", "starting_structure": "a calculated one from the Open Quantum Materials Database"}, "values": {"is_altermagnet": false, "largest_spin_moment_within_a_sphere_μB": 1.69, "best_other_order_less_best_altermagnet_meV_per_magnetic_atom": -1.8}, "ground_state": {"method": "r²SCAN+U", "program": "dft", "energy_above_hull_meV_per_atom": 118, "magnetic_order": "antiferromagnetic"}, "notes_on_the_results": {"notes": ["In the calculated order, spins are opposed in all of the Ni–Ni pairs at 3.01 Å and in all at 3.90 Å. The real crystal's pattern can be another.", "It isn't an altermagnet, since a translation takes one spin's atoms to the other's, which makes the two spins' bands the same at every k-point. Of the orders that were searched, the best altermagnet lies 1.8 meV per Ni higher.", "The remaining notes are on the crystal's structure and ground state.", "Another structure of this formula, one built by analogy with a form of MnGeO₃, in space group R-3, lies 92 meV per atom below the crystal."]}}